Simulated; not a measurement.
{"formula": "MgZn3S4", "space_group": "I-42m", "property": "point defect", "of": {"defect": "Li on Mg's site"}, "method": {"name": "DD-RSH-CAM supercell at one k-point, with the atoms held where r²SCAN left them after a search in PBEsol, and corrected for its size", "program": "VASP 6.6.1, with our DFT code for the band gap and the permittivities, and pydefect 0.10.1 for the correction", "known_error": "Four deep acceptors' levels were 0.4 to 1.2 eV deeper than measured."}, "notes": ["Charges from +1 to −1 were calculated, in a supercell of 48 atoms whose images lie 10.2 Å apart. There, at one mean-value k-point, away from Γ, VASP relaxed ten defect structures with PBEsol, and then, with r²SCAN, the best at each charge that the defect held. A relaxation stops, often at its first step in the second functional, once it is predicted to gain under 4 meV more in the first or 8 meV in the second, and that gain is counted. One that runs out of steps may have up to 50 meV left. The size correction (after Kumagai and Oba) uses a static permittivity of 7.9 to 8.0 by axis.", "This Li has no valence electron left to give once the defect's charge is −1, so at +1 the further holes are on the host's atoms. Only the nearest neighbours are listed, so longer bonds may be left out.", "The remaining notes are on the crystal's structure and ground state.", "The gap in r²SCAN is typically 20 to 30% too narrow, by our tests."], "caution": "Some of these results are doubtful; see the notes after them.", "structure": {"cell": {"a": 5.459, "c": 10.907}, "sites": [["Mg", "2a", 0, 0, 0], ["Zn", "2b", 0, 0, 0.5], ["Zn", "4d", 0, 0.5, 0.25], ["S", "8i", 0.2423, 0.2423, 0.3718]], "relaxed_in": "r²SCAN", "starting_structure": "a calculated one from the Alexandria database"}, "values": {"host_band_gap_eV": 4.41, "stable_charges": [1, -1], "transition_levels": [{"charges": "+1/-1", "above_valence_band_eV": 0.91, "below_conduction_band_eV": 3.5}]}, "ground_state": {"method": "r²SCAN", "program": "our DFT code", "energy_above_hull_meV_per_atom": 17, "magnetic_order": "none"}, "notes_on_the_results": {"notes": ["VASP then ran DD-RSH-CAM on three of the defect's structures and on the perfect cell, with the atoms held. Those are the states that were stable in r²SCAN or might become so, and the hybrid hasn't tested any other charge. The valence-band top is the perfect cell's highest level, moved by r²SCAN's step from its k-point to the true top, and the gap of 4.4 eV is DD-RSH-CAM's by our DFT code. DD-RSH-CAM's share of exact exchange falls from 100% at short range to 20% at long range, which is the inverse of the crystal's electronic permittivity, and is half way between at 0.4 Å.", "As the Fermi level rises through the gap, the defect's charge goes from +1 to −1. (+1/−1) lies 0.91 eV above the valence-band top and 3.50 eV below the conduction-band bottom. It takes more than one electron at once (negative U), and there the charge 0 lies 0.25 eV higher.", "Counting from the valence-band top, the study from r²SCAN's energies, in HSE06's gap of 3.6 eV, has (+1/0) unsettled at 0.22 eV; (0/−1) at 0.62 eV. That puts (0/−1) 3.00 eV below HSE06's conduction-band bottom. That study's energy at a charge of 0 isn't plain r²SCAN's, whose self-interaction tends to spread a carrier. The trapped hole's energy is taken from its orbital, as calculated in the same structure without that carrier.", "At a charge of −1, it has 4 S at 2.38 Å, where Mg had 4 S at 2.43 Å. At a charge of +1, it has 4 S at 2.26 to 2.37 Å, where Mg had 4 S at 2.43 Å, and lies 0.4 Å off the site, and 2 S atoms have moved 1.0 Å off their sites, and two S have formed a bond of 2.12 Å.", "With self-interaction taken out, the study in r²SCAN traps a hole 0.62 eV from the valence-band top, at a charge of 0. Methods can differ by half an eV or more on such a carrier, even on one structure."]}, "run_times": {"this_property": ["Our DFT code, r²SCAN DFPT permittivity and Born charges with their ground state (8 atoms, 5×5×5 k-mesh, further k-points of its own for the field's response): 6 s on 16 vCPUs (AMD EPYC).", "Our DFT code, RPA@r²SCAN dielectric matrix at one q-point with its ground state (8 atoms, 4 k-points, 678 empty bands, 150 eV screening cutoff): 18 s on 16 vCPUs (Intel Xeon).", "Our DFT code, DD-RSH-CAM single point (8 atoms, 75 k-points): 23 s on 16 vCPUs (AMD EPYC).", "Our DFT code, r²SCAN single point (8 atoms, 75 k-points): 7 s on 4 vCPUs (AMD EPYC).", "Our DFT code, HSE06 single point (8 atoms, 75 k-points): 20 s on 16 vCPUs (AMD EPYC).", "Our DFT code, r²SCAN single point with band energies (8 atoms, 147 k-points, bands at 4 k-points): 10 s on 4 vCPUs (AMD EPYC).", "Our DFT code, r²SCAN DFPT Γ-point phonons, permittivity and Born charges with their ground state (8 atoms, 5×5×5 k-mesh, further k-points of its own for the field's response): 21 s on 16 vCPUs (AMD EPYC).", "pydefect, finite-size charge corrections, 15 runs: 2 to 3 s each on 4 vCPUs, summing to 35 s.", "Its runs, timed or not, include those on the perfect crystal, and the semilocal search for the defect's structures."]}}